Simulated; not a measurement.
{"formula": "Tl2YUSe4", "space_group": "P2/m", "property": "electric field gradients and quadrupole couplings", "method": {"name": "r²SCAN+rVV10", "program": "dft", "known_error": "In our tests on 74 crystals, none a known magnet or with a U, 83 quadrupole couplings lay typically 10% from the measured ones, but small ones can be far off, and in four salts with nearly degenerate d orbitals Fe's Mössbauer splittings were mostly 1.6 to 3 times too large."}, "notes": ["The gradients are for atoms at rest. Vzz is the tensor's principal value of largest size. A site's number counts its element's sites in the structure's order.", "Spin–orbit coupling is left out, which can move the gradients at and beside Tl and U. In our tests it moved some heavy elements' by next to nothing, and Bi's in Bi₂Se₃ by over half.", "We haven't compared a gradient at Tl1 and Tl2 with measurement, so the known error doesn't cover it.", "The gradients are those of the magnetic state, whose order, uneven filling of the orbitals or slight distortion can give a site a gradient or an asymmetry that the structure's symmetry forbids. Where it makes a site's atoms differ, the largest is given.", "The remaining notes are on the crystal's structure and ground state.", "A partly filled 5f shell has several states in r²SCAN, and a calculation can end in one that is up to 0.1 eV per atom above the lowest, with another gap and another ranking of the magnetic orders.", "The ground state's moments on uranium are the spins alone, without the orbital moments that spin–orbit coupling brings. The real moments on uranium, and their order, may be quite different, or they may vanish.", "r²SCAN puts the filled 5f levels of uranium too high and the empty ones too low, so the real gap may be much wider than r²SCAN's.", "With spin–orbit coupling a gap in r²SCAN+rVV10 is usually too narrow, so it needn't be nearer the real one than the gap without.", "r²SCAN+rVV10 can choose the wrong magnetic order, or give one to a crystal that really has none."], "caution": "Some of these results are doubtful; see the notes after them.", "structure": {"cell": {"a": 7.259, "b": 4.182, "c": 8.09, "beta": 107.32}, "sites": [["Tl", "1a", 0, 0, 0], ["Tl", "1e", 0.5, 0.5, 0], ["Y", "1f", 0, 0.5, 0.5], ["U", "1g", 0.5, 0, 0.5], ["Se", "2m", 0.2306, 0, 0.7074], ["Se", "2n", 0.2573, 0.5, 0.2893]], "relaxed_in": "r²SCAN+rVV10", "starting_structure": "a calculated one from the Alexandria database"}, "values": {"sites": {"Tl1": {"Vzz_1e21_V_per_m2": -5.3, "asymmetry": 0.36}, "Tl2": {"Vzz_1e21_V_per_m2": -3.65, "asymmetry": 0.67}, "Y": {"Vzz_1e21_V_per_m2": 0.89, "asymmetry": 0.2}, "U": {"Vzz_1e21_V_per_m2": null}, "Se1": {"Vzz_1e21_V_per_m2": -3.0, "asymmetry": 0.81, "Vzz_axis": "at 74° to its shortest bond (to Y)"}, "Se2": {"Vzz_1e21_V_per_m2": 3.52, "asymmetry": 0.7, "Vzz_axis": "along c"}}}, "ground_state": {"method": "r²SCAN+rVV10", "program": "dft", "energy_above_hull_meV_per_atom": 12, "magnetic_order": "antiferromagnetic"}, "notes_on_the_results": {"notes": ["In 10²¹ V/m², Vzz comes out as −2.68 (asymmetry 0.79) at U. That isn't given as a value, since the f shell may be partly filled, and this calculation can't be relied on for which of its orbitals are filled.", "By Löwdin's projections, Se1's p orbital along the axis of Vzz holds 1.56 electrons, and the two across it 1.55 each on average; Se2's p orbital along the axis of Vzz holds 1.51 electrons, and the two across it 1.54 each on average. These counts move charge from anions to cations, so they compare only between sites with like neighbours, and to about 0.03 electron. In our tests an imbalance of under 0.2 electron followed the gradient poorly.", "Where the asymmetry is near 1, Vzz's sign and axis say little."]}, "run_times": {"this_property": ["r²SCAN+rVV10 single point with electric field gradients (16 atoms, 84 k-points, spin-polarised): 7.0 min on 16 vCPUs (Intel Xeon).", "r²SCAN+rVV10 single point (16 atoms, 84 k-points, spin-polarised): 6.9 min on 16 vCPUs (Intel Xeon).", "Together these used 3.7 vCPU-hours."]}}